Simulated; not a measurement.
{"formula": "NbN", "space_group": "P-6m2", "property": "dilute substitutional solute", "of": {"solute": "In"}, "method": {"name": "r²SCAN supercell, relaxed in a fixed cell and corrected for its strain", "program": "dft", "known_error": "In pure non-magnetic metals, plain r²SCAN missed 22 measured heats of solution by 0.13 eV on average and up to 0.5, 32 changes of volume by 0.6 Å³ and up to 3.8, with transition metals' the worst, and 18 bindings with a vacancy by 0.07 eV and up to 0.2, and all three heats at saturation were 0.3 to 0.7 eV too high; no compound was checked."}, "notes": ["One atom of In took the place of one of Nb or N in a supercell of 64 atoms that repeats every 9.7 Å, and the atoms were relaxed in the fixed cell. Each of two unlike sites was calculated.", "No site between the atoms was calculated. Each relaxation kept its starting symmetry, so a lower form with less would have been missed. Zero-point motion and the entropy of vibrations are left out.", "The remaining notes are on the crystal's structure and ground state.", "A real form can lie above another if it is made at high pressure or temperature. DFT can also misrank two forms, as r²SCAN puts rutile above anatase, and hcp Co above bcc."], "values": {"replaces": "Nb", "heat_of_solution_from_its_element_eV": 3.56, "chemical_potential_of_the_replaced_atom_for_that_heat_from_its_element_eV": -1.63, "heat_of_solution_at_saturation_eV": 3.56, "change_of_volume_Å3_per_solute_atom": 4.0}, "structure": {"cell": {"a": 2.953, "c": 2.877}, "sites": [["Nb", "1a", 0, 0, 0], ["N", "1d", "1/3", "2/3", 0.5]], "relaxed_in": "r²SCAN", "starting_structure": "a calculated one from the Materials Project"}, "ground_state": {"method": "r²SCAN", "program": "dft", "energy_above_hull_meV_per_atom": 6, "magnetic_order": "none"}, "notes_on_the_results": {"notes": ["Its heat of solution on Nb is 3.56 eV, counted from tetragonal In (space group I4/mmm). That is for the growth of the host that favours the solute most, with a chemical potential, counted from the element at 0 K, of −1.63 eV for Nb, in equilibrium with N₂ gas at 1000 K and 1 bar. It would be 10.18 eV on N, in the growth that favours each. So those differences aren't site preferences. In a growth in which the host is poorest in Nb, the In prefers the site of Nb to that of N by 7.76 eV. In a growth in which the host is poorest in N, the In prefers the site of Nb to that of N by 5.48 eV. None of the compounds of In that were calculated would form first in that growth, so the heat at saturation is the same. The higher that is, the less dissolves.", "Relaxing moves the nearest atoms: 6 N by 0.12 Å outwards on average. By the cell's stress and the host's bulk modulus, each atom of In would swell the crystal by 4.0 Å³, or 36% of a mean atom's volume. For the fixed cell's strain, 0.02 eV has been taken off its energy there. No moment was put on the solute.", "The remaining notes are on the crystal's structure and ground state.", "The crystal lies 6 meV per atom above another structure of this formula, one built by analogy with a form of TaN, in space group P-62m."]}, "run_times": {"this_property": ["Choice of a supercell: 4 s on 16 vCPUs (AMD EPYC).", "r²SCAN single point, 3 runs (2 atoms, 6,912 k-points): 8 to 14 s each on 4 vCPUs (AMD EPYC), summing to 32 s.", "r²SCAN single point, 4 runs (64 atoms): from 56 s (3×3×3 k-mesh, spin-polarised) to 2.9 min (6×6×6 k-mesh) on 16 vCPUs (AMD EPYC), summing to 7.2 min.", "r²SCAN relaxation in a fixed cell, 4 runs (64 atoms, 3×3×3 k-mesh): from 44 s (4 steps) to 69 s (6 steps) on 16 vCPUs (AMD EPYC), summing to 3.5 min.", "Together these used 2.9 vCPU-hours.", "Its runs, timed or not, include those on the perfect crystal, but not any shared ones behind its elements' energies and its competing phases."]}}